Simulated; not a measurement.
{"formula": "PdTi2Se6", "space_group": "C2/m", "property": "orbital make-up of the electronic states", "method": {"name": "r²SCAN+rVV10, with Löwdin's projections of the states", "program": "our DFT code", "known_error": "In our tests on 61 crystals, our DFT code and VASP agreed within 0.05 eV on a centre and 1 point on a share nine times in ten, but another choice of orbitals often changes a share by 10 to 60% of itself, and typically moves a centre by 0.1 eV, or by 0.3 for an early metal's d and 0.7 for a metal's p."}, "notes": ["Our DFT code projects the states on free atoms' orbitals, made orthogonal by Löwdin's method, and our own script averages over energy, so counts and shares are approximate.", "A shell's centre is the mean energy of the middle 80% of its filled states, over all its element's atoms, and its marks are the means around their 10% and 90% points. Its count includes its share of the bonds, so a formally empty shell has one too.", "Energies are from the Fermi level, and states are counted down to −12 eV, or −17 for Ti 3d and Se 4p. A shell may have gaps between its marks, so its centre is a mean and needn't be a level. Weight in a distant band can pull a mark far out, and the centre too.", "Densities of states are of both spins, and are converged to about 5%, except beside narrow peaks and in dips. Those at the Fermi level are averaged over about 0.1 eV, so beside a steep edge they take in its tail.", "The rest of the states lies in shells that aren't named, such as most elements' outer s, or in no orbital, as between the atoms. Most metals' empty p shells aren't projected on, so their neighbours' counts and shares take in part of that weight.", "These states are calculated without spin–orbit coupling, which would split Se 4p."], "structure": {"cell": {"a": 12.518, "b": 3.286, "c": 10.631, "beta": 115.39}, "sites": [["Pd", "2a", 0, 0, 0], ["Ti", "4i", 0.3281, 0, 0.7201], ["Se", "4i", 0.0022, 0, 0.2327], ["Se", "4i", 0.2158, 0, 0.1227], ["Se", "4i", 0.3222, 0, 0.4556]], "relaxed_in": "r²SCAN+rVV10", "starting_structure": "a calculated one from the Alexandria database"}, "values": {"filled_shells": {"Pd 4d": {"electrons_per_atom": 8.9, "centre_eV": -2.81, "lower_mark_eV": -4.6, "upper_mark_eV": -1.0}, "Ti 3d": {"electrons_per_atom": 2.8, "centre_eV": -2.16, "lower_mark_eV": null, "upper_mark_eV": -0.5}, "Se 4p": {"electrons_per_atom": 4.3, "centre_eV": -2.79, "lower_mark_eV": -5.0, "upper_mark_eV": -0.7}}, "states_at_the_fermi_level_per_eV_per_atom": 0.26, "mean_states_per_eV_per_atom_in_ranges_from_the_fermi_level": {"−1.5 to 0 eV": 0.84, "−0.3 to 0 eV": 0.39, "0 to 0.3 eV": 0.29, "0 to 1.5 eV": 0.28}, "shares_at_the_fermi_level_percent": {"Se 4p": 69, "Ti 3d": 22, "Pd 4d": 6, "the rest": 4}, "states_at_the_fermi_level_per_eV_per_atom_of_its_element": {"Pd 4d": 0.13, "Ti 3d": 0.25, "Se 4p": 0.26}}, "ground_state": {"method": "r²SCAN+rVV10", "program": "our DFT code", "energy_above_hull_meV_per_atom": 123, "magnetic_order": "none"}, "notes_on_the_results": {"notes": ["Part of Ti 3d lies far down, among the s bands, which pull its lower mark down to −7.0 eV, so that isn't given as a value.", "Within 1.5 eV of the Fermi level the density of states, per eV and atom and averaged over about 0.1 eV, is highest (1.44) at −0.80 eV. It stays above half of that from −2.18 to −0.53 eV, which reaches beyond those 1.5 eV. Within 1.5 eV of the Fermi level it is lowest (0.14) at +0.80 eV."]}, "run_times": {"this_property": ["Our DFT code, r²SCAN+rVV10 single point with density of states (9 atoms, 11×11×11 k-mesh, 21×21×21 k-mesh for the density of states): 3.9 min on 16 vCPUs (Intel Xeon)."]}}